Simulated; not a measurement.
{"property": "capture of carriers at a defect's level", "host": "crystalline InGaZnO₄, with Ga and Zn ordered in rows", "formula": "InGaZnO4", "space_group": "P2/m", "defect": "an interstitial F next to an interstitial H", "symbol": "F_i–H_i", "level": "(+1/0)", "series": ["Capture at the levels of F_i–H_i in crystalline InGaZnO₄, with Ga and Zn ordered in rows", "Capture at the (+1/0) level of F_i in crystalline InGaZnO₄, with Ga and Zn ordered in rows, alone and with a neighbouring defect", "Capture at the (+1/0) level of H_i in crystalline InGaZnO₄, with Ga and Zn ordered in rows, alone and with a neighbouring defect"], "method": "Every value is calculated by DFT, and not measured, in our plane-wave PAW DFT code. Each is under its method's name: the screened hybrid HSE06; DD-r²SCAN, which is r²SCAN with a share of 1/ε∞ = 0.247 of unscreened exact exchange; the middle-range hybrid HISS; or plain r²SCAN, whose gap is too narrow. The cell has 168 sites, on r²SCAN's lattice, with one mean-value k-point and smooth cutoffs centred on 510 eV (HSE06 and HISS) and 570 eV (DD-r²SCAN and r²SCAN). Each charge's start came from a search of many sites, shapes and spins in r²SCAN and HSE06, on an earlier build. HSE06 relaxed those starts. To find two states that a downhill path joins, one charge's structure is then given the other charge and relaxed. Each method relaxed both states at those spins, and followed each along the line through the minima, with closed shells kept unpolarised. Lower electronic states were searched for at both minima's structures, and not at the other points. The points take a looser SCF tolerance than the default, which moved a test's energy by under 0.2 meV. Where the carrier leaves its orbital on the defect, the difference of the two curves is extended as a straight line. Levels have Kumagai and Oba's correction (Phys. Rev. B 89, 195205), and count from that method's own band edges. The ions beyond the cell are added, as a second vibration that a point charge displaces, to the relaxation energies, Huang–Rhys factors, light, barriers and cross-sections. Cross-sections follow Alkauskas, Yan and Van de Walle (Phys. Rev. B 90, 075202), on each method's anharmonic curves. All take HSE06's electron–phonon coupling with the bands within 26 meV of the edge, uncorrected for the cell's charge, and a point charge's Sommerfeld factor at HSE06's harmonic mean mass. That analysis is by our own code. There is no spin–orbit coupling, dispersion term, vibrational entropy or narrowing of the gap by vibrations.", "lab_check": {"result": "This kind missed most of the marks that were set before it was compared with measurements. Only its levels passed. The figures are HSE06's, mostly for Si, Ge and GaN, and no gate oxide or silicon nitride was checked.", "levels": "Passed in HSE06 and DD-r²SCAN, and missed in the other two. 55 of 57 were found, and missed by 0.13 eV on average (10% of the gap), and by up to 0.67. DD-r²SCAN's missed by 0.13, HISS's by 0.18 and r²SCAN's by 0.28. Differences within a host missed by 0.14 eV, which is 90% of their mean size, though those over 0.2 eV had the right sign in 93% of pairs. The only three in oxides (Ga₂O₃ and ZnO) were all about 0.4 eV too shallow (34 to 71% of their depth). HSE06's gaps of GaN and AlN are 8% too narrow, and the other hybrids' 5 to 16% too wide. Oxides' gaps may be further off.", "relaxation_energies": "Missed. 20 were too large by 0.17 eV on average (53% of the measured mean), as an offset and not a factor, and the other hybrids' were larger still. In GaN about 0.07 eV of that comes from how the measured ones are defined. Changes within a host were good to 28%, and those over 0.1 eV had the right sign in 96% of pairs. Ten phonon energies were 37% too low, largely as they leave out the ions beyond the cell.", "light": "Missed. All 16 energies were too low, by 0.45 eV on average (17%; DD-r²SCAN's missed by 12% and HISS's by 11%) and by up to 1.3 in ZnO, though changes over 0.2 eV within a host all had the right sign. Ten widths in GaN were within 11% on average, but their order was unreliable.", "cross_sections": "Missed badly. 30 of 44 got a value. The 16 that release under three times their relaxation energy were off by a median factor of 10, and by up to 10⁵. The other 14 were off by a median factor of about 6,000, and by up to 10¹⁰ or more, nearly all too low, as were all 7 at attractive centres.", "barriers": "Missed. The cross-sections' own had a value for only 11, which missed by 0.02 eV on average, or as much as their size. Of the 16 classical barriers on the curves, 8 were under 0.1 eV, and the rest were 0.12 to 2.3 eV. So a high barrier or a small cross-section here doesn't show that the real capture is slow."}, "known_error": "A random sample, of 69 levels of 25 defects, was repeated in HSE06 in a cell about twice as large, at one k-point. In gaps over 2 eV the levels moved by 0.3% of the gap on average, the relaxation energies by 1.5% of their mean and the barriers by 5% of theirs. In narrower gaps those were 1.3%, 7% and 27%, the last mostly in a few cases. Cross-sections typically moved under twofold, but at worst by over 10⁵ (in Ge). By the later, fuller set of those repeats, about one in nine distances between the minima, and one in seven Huang–Rhys factors, moved by 10% or more. Searching 26 crossings in all coordinates changed their barriers by about 20% of their mean, and lowered 5 by over 0.1 eV. In a small cell, VASP's HSE06 repeated 172 sums of the two relaxation energies to 0.3% of their mean in the wider gaps, and to 0.5% in the narrower. In one more it ended in another electronic state, and was 55% higher. A barrier that rests on an extended curve is rough. Searching 61 defects again, with three times the random moves, found a lower state at 7 of their 183 stable charges (4%).", "definitions": "Q is the mass-weighted distance along the straight line from the higher charge's minimum (x = 0) to the lower's (x = 1). A charge's relaxation energy is its energy at the other's structure above its own minimum. Its phonon energy is from the cell's curvature along Q about that minimum, and its Huang–Rhys factor counts the phonons in its relaxation. A barrier on the curves is the least classical energy at which the two states meet, with the carrier at its band's edge. Tunnelling or a crossing off the line can make a real activation energy far lower, and a repulsive centre's field adds to it. Marcus's is (released − λ)²/4λ, for the mean relaxation energy λ, where the two are within twofold. A capture is inverted if it releases more than the final charge's relaxation energy. Light's energies are vertical ones, between the level and that band's edge. They're given where they lie in the gap and both charges keep the carrier on the defect, and don't show that it glows. A width is at half height, for a Gaussian. It takes one vibration along the line for all those in the cell, and so is narrower than they would give wherever soft and stiff ones both take part. A cross-section is for direct capture by many phonons alone, into one final structure, and is the coefficient over √(3kT/m), with the density-of-states mass. It leaves out capture through excited or hydrogen-like states, other vibrations, Auger capture and light, so a real one can be far larger. The carrier is taken to be in its band, though many oxides trap holes by themselves. A host's atom between the sites, with an empty site beside it, has sometimes just swung aside by about 1 Å, with its bonds whole. A small v is a vacancy.", "notes_with_values_in_HSE06_unless_they_name_another_method": ["Some of these results are doubtful; see the notes after them."], "band_gap_eV": {"HSE06": 3.02, "DD-r²SCAN": 4.08, "HISS": 4.04, "r²SCAN": 1.79}, "level_above_valence_band_eV": {"HSE06": 0.58, "DD-r²SCAN": 1.16, "HISS": 1.02, "r²SCAN": -0.16}, "distance_between_the_minima_u½Å": {"HSE06": 3.59, "DD-r²SCAN": 3.31, "HISS": 3.25, "r²SCAN": 3.3}, "longest_move_of_an_atom_Å": {"HSE06": 0.28, "DD-r²SCAN": 0.28, "HISS": 0.29, "r²SCAN": 0.23}, "part_of_each_relaxation_energy_from_ions_beyond_the_cell_eV": 0.26, "states": [{"charge": 1, "net_spin_μB": 1, "structure_in_HSE06": "One H lies between the sites, with 1 O at 0.96 Å. One F lies between the sites, with 2 Zn at 1.96 to 1.99 Å, 1 Ga at 2.02 Å, 1 H at 2.08 Å and 3 O at 2.28 to 2.38 Å. Those two atoms are 2.08 Å apart. Of the host's other atoms, these have drawn apart: O–Zn from 2.00 to 2.71 Å.", "relaxation_is_a_rough_one_from_an_extended_curve_in": "HSE06 and r²SCAN", "relaxation_energy_eV": {"HSE06": 1.09, "DD-r²SCAN": 1.18, "HISS": 1.27, "r²SCAN": 0.87}, "phonon_energy_meV": {"HSE06": 25, "DD-r²SCAN": 27, "HISS": 29, "r²SCAN": 19}, "Huang_Rhys_factor": {"HSE06": 38.0, "DD-r²SCAN": 37.0, "HISS": 39.0, "r²SCAN": 36.0}}, {"charge": 0, "net_spin_μB": 0, "structure_in_HSE06": "One H lies between the sites, with 1 O at 0.96 Å. One F lies between the sites, with 1 Ga at 1.92 Å, 1 H at 1.99 Å, 2 Zn at 1.99 to 2.04 Å and 3 O at 2.24 to 2.33 Å. Those two atoms are 1.99 Å apart. Of the host's other atoms, these have drawn apart: O–Zn from 2.00 to 2.80 Å.", "relaxation_energy_eV": {"HSE06": 1.49, "DD-r²SCAN": 1.48, "HISS": 1.53, "r²SCAN": 1.1}, "phonon_energy_meV": {"HSE06": 30, "DD-r²SCAN": 32, "HISS": 33, "r²SCAN": 27}, "Huang_Rhys_factor": {"HSE06": 45.0, "DD-r²SCAN": 42.0, "HISS": 42.0, "r²SCAN": 36.0}}], "electron_capture": {"reaction": "F_i–H_i(+1) + e⁻ → F_i–H_i(0)", "centre": "attractive", "energy_released_eV": {"HSE06": 2.44, "DD-r²SCAN": 2.92, "HISS": 3.03, "r²SCAN": 1.95}, "Marcus's_barrier_eV": {"HSE06": 0.25, "DD-r²SCAN": 0.48, "HISS": 0.47, "r²SCAN": 0.23}, "emitted_light_eV": {"HSE06": 0.95, "DD-r²SCAN": 1.45, "HISS": 1.5, "r²SCAN": 0.85}, "its_width_at_0_K_eV": {"HSE06": 0.56, "DD-r²SCAN": 0.56, "HISS": 0.57, "r²SCAN": 0.5}, "doubts_on_the_cross_section": "An attractive centre often captures much faster through its hydrogen-like states.", "direct_multiphonon_cross_section_at_300_K_cm²": {"HSE06": 1.7e-17, "DD-r²SCAN": 1.4e-19, "HISS": 8.9e-20, "r²SCAN": 3e-17}, "its_range_among_the_hybrids_in_decades": 2.3, "in_HSE06": {"coupling_eV_per_u½Å": 0.011, "coupling_taken_at": "F_i–H_i(+1)", "Sommerfeld_factor_at_300_K": 6.9, "coefficient_at_300_K_cm³_per_s": 4e-10, "cross_section_cm²": {"150 K": 5.6e-18, "450 K": 3.2e-17}, "its_activation_energy_near_300_K_eV": 0.05}}, "hole_capture": {"reaction": "F_i–H_i(0) + h⁺ → F_i–H_i(+1)", "centre": "neutral", "energy_released_eV": {"HSE06": 0.58, "DD-r²SCAN": 1.16, "HISS": 1.02, "r²SCAN": -0.16}, "barrier_rests_on_an_extended_curve_in": "HSE06 and r²SCAN", "barrier_on_the_curves_eV": {"HSE06": 0.08, "DD-r²SCAN": 0.0, "HISS": 0.02}, "Marcus's_barrier_eV": {"HSE06": 0.1, "DD-r²SCAN": 0.01, "HISS": 0.03, "r²SCAN": 0.33}, "absorbed_light_that_frees_the_carrier_eV": {"HSE06": 2.07, "DD-r²SCAN": 2.64, "HISS": 2.54, "r²SCAN": 0.95}, "doubts_on_the_cross_section": "The coupling along the line is very weak, as it is where symmetry forbids it, so other vibrations, or a band just past the edge, may carry the capture.", "direct_multiphonon_cross_section_at_300_K_cm²": {"HSE06": 1.4e-17, "DD-r²SCAN": 2.3e-16, "HISS": 1e-16, "r²SCAN": 4.6e-22}, "its_range_among_the_hybrids_in_decades": 1.2, "in_HSE06": {"coupling_eV_per_u½Å": 0.0023, "coupling_taken_at": "F_i–H_i(+1)", "Sommerfeld_factor_at_300_K": 1.0, "coefficient_at_300_K_cm³_per_s": 1.1e-10, "cross_section_cm²": {"150 K": 6.4e-18, "450 K": 1.9e-17}, "its_activation_energy_near_300_K_eV": 0.03}}, "agreement_between_methods": {"the_level_lies": {"in the gap's lower half": "HSE06, DD-r²SCAN and HISS", "outside the gap": "r²SCAN"}, "the_lower_barrier_on_the_curves_is": {"neither, within 0.05 eV or both too high": "HSE06", "the hole's": "DD-r²SCAN and HISS", "the electron's": "r²SCAN"}, "the_electron's_capture_is": {"inverted": "HSE06, DD-r²SCAN, HISS and r²SCAN"}, "the_hole's_capture_is": {"not inverted": "HSE06, DD-r²SCAN, HISS and r²SCAN"}, "range_of_λ_among_the_hybrids_as_percent_of_its_mean": 8}, "atoms_in_HSE06": {"orbital_that_takes_the_carrier": "By Löwdin's projections at x = 0.5 and one k-point, which can make like atoms differ, it has 52% on O8 (mostly p) and 28% on O4 (mostly p), and 5% on the half of the atoms that is furthest from the defect.", "bonds_and_near_distances_that_change_most_Å_from_+1_to_0": ["Zn2–O4 2.430 → 2.092", "O4–O8 2.25 → 2.55", "Ga1–F1 2.015 → 1.925", "O8–Zn4 2.026 → 1.941", "O8–Zn3 2.016 → 1.934", "O9–Ga4 1.839 → 1.914", "Zn2–O3 2.048 → 2.117"], "columns": "atom | place at x = 0, in Å from the defect's middle | move to x = 1, in Å | moments at x = 0 and 1, in μB | Bader charges likewise", "nearest_atoms": ["H1 | 0.07 -0.96 -0.40 | -0.07 -0.04 0.06 | 0.00 0.00 | 0.57 0.57", "F1 | -0.07 0.96 0.40 | -0.10 -0.11 -0.01 | 0.01 0.00 | -0.79 -0.80", "O1 | -0.42 -1.30 0.35 | -0.08 -0.07 0.04 | 0.00 0.00 | -1.28 -1.27", "Zn1 | 1.77 0.28 0.29 | -0.03 0.01 -0.04 | 0.01 0.00 | 1.38 1.36", "Zn2 | -0.34 2.92 0.26 | 0.11 -0.04 0.00 | 0.01 0.00 | 1.40 1.41", "Ga1 | -1.90 0.12 0.30 | -0.05 0.01 0.01 | 0.00 0.00 | 2.05 2.05", "O2 | 1.40 -0.02 -1.67 | -0.01 -0.02 -0.02 | 0.00 0.00 | -1.31 -1.31", "Ga2 | -0.26 -3.13 0.23 | -0.01 -0.04 0.00 | 0.00 0.00 | 1.99 1.99", "O3 | -2.15 2.00 0.52 | 0.00 0.02 0.01 | 0.00 0.00 | -1.34 -1.34", "O4 | 1.91 2.21 0.87 | -0.20 -0.01 -0.20 | 0.34 0.00 | -1.14 -1.33", "O5 | -0.23 -2.94 -1.71 | 0.00 0.00 0.01 | 0.00 0.00 | -1.33 -1.34", "In1 | -0.23 -0.96 -2.86 | 0.00 0.00 0.01 | 0.00 0.00 | 1.97 1.96", "O6 | -1.85 0.01 -1.65 | -0.03 0.00 0.00 | 0.00 0.00 | -1.32 -1.33", "O7 | 1.52 0.04 2.49 | 0.02 0.03 -0.03 | 0.00 0.00 | -1.33 -1.34", "Ga3 | 1.41 1.91 2.85 | 0.13 0.09 -0.12 | 0.00 0.00 | 2.01 2.00", "Ga4 | 3.33 3.04 0.10 | -0.08 -0.03 0.14 | 0.00 0.00 | 1.96 1.98", "O8 | 3.06 2.85 2.69 | 0.09 0.06 -0.05 | 0.56 0.00 | -0.98 -1.34", "O9 | 3.14 2.90 -1.72 | 0.01 0.01 0.06 | 0.00 0.00 | -1.34 -1.34", "O10 | 3.17 4.78 4.82 | 0.01 0.04 0.03 | 0.02 0.00 | -1.30 -1.31", "Zn3 | 4.85 1.93 2.87 | -0.03 0.03 0.02 | 0.01 0.00 | 1.37 1.36", "Zn4 | 3.15 4.87 2.84 | 0.01 -0.03 0.02 | 0.01 0.00 | 1.37 1.36"]}, "curves_in_HSE06": {"columns": "x | Q in u½Å | the cell's energy in eV above its own minimum, of F_i–H_i(+1) | of F_i–H_i(0). Brackets mark a point that the curve leaves out, as one charge's electrons are changing their state there or before it, and a dash one that wasn't obtained.", "points": ["-1.57 | -5.66 | 2.603 | –", "-1.17 | -4.22 | 1.410 | (5.053)", "-0.78 | -2.82 | 0.611 | 3.685", "-0.40 | -1.42 | 0.150 | 2.332", "0.00 | 0.00 | 0.000 | 1.228", "0.25 | 0.90 | 0.057 | 0.703", "0.50 | 1.80 | 0.221 | 0.319", "0.75 | 2.69 | 0.472 | 0.082", "1.00 | 3.59 | (0.701) | 0.000", "1.33 | 4.78 | (0.855) | 0.153", "1.65 | 5.91 | (1.309) | 0.621", "1.95 | 7.01 | (2.099) | 1.428", "2.25 | 8.08 | (3.289) | 2.637"]}, "host_crystal": {"primitive_cell_Å": ["6.6346 0.0248 0.0275", "-1.6479 2.8543 0.0000", "1.6985 0.9806 8.6074"], "supercell_matrix": [[-2, -3, 1], [0, 3, -1], [-1, -3, -1]], "nearest_image_Å": 13.2, "means_over_directions_in_r²SCAN": {"optical_permittivity": 4.05, "static_permittivity": 11.9, "mean_longitudinal_optical_phonon_meV": 70}, "masses_of_one_band_and_valley_in_HSE06": {"electron": {"density_of_states": 0.25, "harmonic_mean": 0.25}, "hole": {"density_of_states": 2.1, "harmonic_mean": 1.7}}}, "notes_on_the_results": {"notes_with_values_in_HSE06_unless_they_name_another_method": ["The search for starts, in HSE06 or r²SCAN, met a state well under its own lowest F_i–H_i(+1), at this charge or another, in which the host had rearranged further or another defect had formed. That state wasn't taken as a start.", "In r²SCAN the level lies outside the gap, so one of the two charges would give up its carrier to a band.", "In r²SCAN the carrier changes its orbital on the defect between the minima. The curves keep to one orbital, so barriers beyond that change are less sure."]}, "run_times": ["HSE06 relaxation and search for lower electronic states in our DFT code, 3 runs (170 atoms): 24 to 31 s each on one H200.", "HSE06 in our DFT code: both charges' relaxations, the points of both curves, and the searches for lower electronic states (170 atoms): 266 s on one H200.", "HSE06 relaxation of the perfect supercell, and band edges in the primitive cell, in our DFT code (168 atoms): 20 s on one H200.", "HSE06 electron–phonon couplings with the band edges in our DFT code (170 atoms): 113 s on one H200.", "DD-r²SCAN in our DFT code: both charges' relaxations, the points of both curves, and the searches for lower electronic states (170 atoms): 322 s on one H200.", "DD-r²SCAN relaxation of the perfect supercell, and band edges in the primitive cell, in our DFT code (168 atoms): 20 s on one H200.", "HISS in our DFT code: both charges' relaxations, the points of both curves, and the searches for lower electronic states (170 atoms): 379 s on one H200.", "HISS relaxation of the perfect supercell, and band edges in the primitive cell, in our DFT code (168 atoms): 41 s on one H200.", "r²SCAN in our DFT code: both charges' relaxations, the points of both curves, and the searches for lower electronic states (170 atoms): 978 s on 32 vCPUs (AMD EPYC).", "r²SCAN relaxation of the perfect supercell, and band edges in the primitive cell, in our DFT code (168 atoms): 36 s on 32 vCPUs (AMD EPYC)."]}